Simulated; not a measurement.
{"formula": "PbCu2SiS4", "space_group": "P3_221", "property": "elastic stiffness", "method": {"name": "r²SCAN, from the stresses under strains of about 1% with the atoms relaxed, at 0 K", "program": "dft", "known_error": "In our tests of r²SCAN on semiconductors and insulators without moments, the bulk modulus was typically 6% from the measured one (167 crystals), and the shear modulus 4%, mostly too high (57)."}, "notes": ["The constants are the independent ones, in Voigt's notation, with x along a and y in the plane of a and b.", "The first three moduli are a polycrystal's, as Hill's means of Reuss's and Voigt's bounds, and they give the sound speeds and the Debye temperature. The hydrostatic bulk modulus is a single crystal's, in the limit of zero pressure. The minimum conductivity is Cahill's estimate of what vibrations alone would carry in the same solid fully disordered, at high temperature, and isn't the crystal's.", "An elastically stable crystal can still have unstable vibrations.", "The values leave out spin–orbit coupling.", "The remaining notes are on the crystal's structure and ground state.", "r²SCAN puts Cu's and Ag's filled d levels too high, so such a compound's gap is typically 0.6 to 1.1 eV too narrow, and can close.", "With spin–orbit coupling a gap in r²SCAN is usually too narrow, so it needn't be nearer the real one than the gap without."], "values": {"bulk_modulus_GPa": 60.4, "shear_modulus_GPa": 26.8, "young_modulus_GPa": 70.1, "poisson_ratio": 0.31, "elastically_stable": true, "elastic_constants_GPa": {"C11": 98.1, "C12": 37.1, "C13": 41.3, "C33": 109, "C44": 22.0, "C14": -2.2}, "density_g_per_cm3": 5.09, "hydrostatic_bulk_modulus_GPa": 60.2, "bulk_modulus_bounds_GPa": [60.2, 60.5], "shear_modulus_bounds_GPa": [26.3, 27.3], "universal_anisotropy_index": 0.18, "bulk_over_shear_modulus": 2.25, "young_moduli_along_x_y_z_GPa": [76.5, 76.5, 83.9], "linear_compressibilities_along_x_y_z_per_TPa": [5.98, 5.98, 4.64], "longitudinal_sound_speed_km_per_s": 4.35, "transverse_sound_speed_km_per_s": 2.3, "mean_sound_speed_km_per_s": 2.57, "debye_temperature_K": 281, "minimum_lattice_thermal_conductivity_W_per_m_K": 0.67}, "measured": ["Measured on Cu2PbSiS4 (α, trigonal): density 5.0664 g/cm³ (calculated from X-ray cell)."], "structure": {"cell": {"a": 6.056, "c": 15.127}, "sites": [["Pb", "3a", 0.4683, 0, "2/3"], ["Cu", "6c", 0.0873, 0.4298, 0.5776], ["Si", "3b", 0.2787, 0, "1/6"], ["S", "6c", 0.028, 0.5082, 0.9445], ["S", "6c", 0.0959, 0.7698, 0.5019]], "relaxed_in": "r²SCAN", "starting_structure": "a calculated one from the Materials Project"}, "ground_state": {"method": "r²SCAN", "program": "dft", "energy_above_hull_meV_per_atom": 17, "magnetic_order": "none"}, "run_times": {"this_property": ["r²SCAN relaxation in a fixed cell for the elastic constants, 5 runs (24 atoms, 50 k-points): from 12 s (1 step) to 64 s (9 steps) on 16 vCPUs (AMD EPYC), summing to 3.9 min."]}}